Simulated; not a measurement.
{"material": "amorphous Ho₀.₉Ti₀.₁O₁.₅₅ on Ge", "family": "amorphous insulators on silicon, germanium and other cubic channels", "design": {"channel": "Ge", "host": "Ho", "guest": "Ti", "share": 0.1, "nitrogen": 0}, "what": "one periodic stack of amorphous Ho₀.₉Ti₀.₁O₁.₅₅ and Ge(001), with two interfaces", "formula": "Ho42Ti5Ge88O89", "method": "A stack is periodic, with two abrupt interfaces on Ge(001), and has no native oxide, interlayer, hydrogen or fixed charge. The insulator has just enough extra anions to take the electrons of the faces' cut bonds. The insulator was melted and quenched between the faces by the learned potential PET-MAD, with every mass set to 25 u, under restraints that keep the channel whole, its back bonds free of anions, the anions apart and the film unpolarised. Then r²SCAN relaxed it for up to about eight steps at one k-point, with the channel's inner planes held, and lined up the two sides by the potentials at their atoms. The insulator's edges are medians over 6 cells of the glass alone, which PET-MAD quenched and r²SCAN relaxed. They are from PBE0 with 1/ε∞ of exact exchange, in one snapshot of PET-MAD's zero-point and 300 K vibrations. The channel's edges are HSE06's at r²SCAN's lattice, with the valence edge raised as spin–orbit coupling raises r²SCAN's. The code is our DFT code, but for the channel's lattice and spin–orbit shift and the glass's ε∞, which are VASP's.", "check_against_measurements": {"summary": "This method failed its check, against internal photoemission from one group on 12 channels and photoemission from seven groups on silicon. Between channels, a change in the insulator's conduction edge over the channel's valence edge was 0.68 eV off (root mean square), where 0.5 was allowed and predicting no change gives 0.70. A change of insulator was 0.69 eV off for electrons, against 0.64, and 0.87 for holes, against 0.92. Without silica, both were about twice as far off as predicting no change. Against internal photoemission, the conduction edges of insulators other than silica lay 0.5 eV too low on silicon, on average, and 0.5 eV too high on germanium. Barriers for holes were 0.7 eV too high on average, and Al₂O₃'s and HfO₂'s on silicon 0.9 to 2.3 eV too high. Nine of the alloy channels weren't compared, SiGe among them. The channel's gap, which the barrier for electrons subtracts, is unchecked, as are the density, the permittivity and the bonds.", "properties": {}}, "known_limit": "Where our DFT code holds a lanthanide's 4f shell in the core, it uses pslibrary's PAW files with an added f projector. That projector was set by agreement with VASP, so a repeat in VASP isn't wholly independent.", "caveats": ["The potential feels no long-range field, and it sets where the ions near the interface end up, and so the interface's dipole. Melting eight pairs again in r²SCAN moved their mean barriers by up to 0.7 eV, and the standard errors leave that out.", "A stack has a gap if r²SCAN gives it over 0.3 eV at its one k-point. The others are averaged in, and the mean is unsound if they are the majority.", "The learned potential treated Ho as Y. DFT has Ho with its 4f shell in the core, so the edges leave out any 4f levels.", "By our own rule, a cell is partly crystallised if its cations' strongest Bragg peak is over half a perfect crystal's. Glassy ones have 0.15 to 0.4 of it, and some lie between.", "The hybrid's gaps of these glasses can miss those of real films by about 2 eV either way. Silica's is 9.9 eV against a measured 8.9 (Afanas'ev and Stesmans, 2000)."], "this_stack": {"electron_barrier_ev": 2.558, "hole_barrier_ev": 2.581, "r2scan_gap_at_one_k_point_ev": 0.726}, "mean_of_all_stacks": {"electron_barrier_ev": 2.555, "hole_barrier_ev": 2.584, "percent_with_a_gap": 90.0}, "partly_crystallised": false, "strongest_bragg_peak_of_the_cations": 0.485, "mean_atom_of_the_channel_faces": {"bonds_to_insulator_anions": 2.062, "bonds_to_insulator_cations": 0.0, "bonds_along_the_face": 0.0, "share_with_under_four_bonds": 0.0}, "largest_force_left_ev_angstrom": 0.088, "quench_ps": 14.1, "structure_from_learned_potential": {"lattice_angstrom": [[11.361, 0.0, 0.0], [0.0, 11.361, 0.0], [0.0, 0.0, 32.074]], "sites_fractional": [["Ge", 0.0346, 0.0209, 0.4499], ["Ge", 0.24, 0.2312, 0.4309], ["Ge", 0.0, 0.4871, 0.4429], ["Ge", 0.3187, 0.7509, 0.4597], ["Ge", 0.4949, 0.0058, 0.4405], ["Ge", 0.7882, 0.2679, 0.4374], ["Ge", 0.532, 0.5095, 0.4458], ["Ge", 0.7267, 0.74, 0.4398], ["Ge", 0.1239, 0.3767, 0.3945], ["Ge", 0.3788, 0.1198, 0.3919], ["Ge", 0.1431, 0.8615, 0.4103], ["Ge", 0.3856, 0.6182, 0.402], ["Ge", 0.6374, 0.3762, 0.3982], ["Ge", 0.8935, 0.117, 0.3988], ["Ge", 0.6259, 0.8834, 0.3958], ["Ge", 0.8794, 0.6262, 0.4014], ["Ge", 0.001, 0.2498, 0.3525], ["Ge", 0.245, 0.99, 0.3554], ["Ge", 0.0069, 0.7543, 0.359], ["Ge", 0.2542, 0.5041, 0.3553], ["Ge", 0.506, 0.2542, 0.3542], ["Ge", 0.7562, 0.0039, 0.3544], ["Ge", 0.5001, 0.7508, 0.3547], ["Ge", 0.7554, 0.5052, 0.3544], ["Ge", 0.125, 0.125, 0.3099], ["Ge", 0.375, 0.375, 0.3099], ["Ge", 0.125, 0.625, 0.3099], ["Ge", 0.375, 0.875, 0.3099], ["Ge", 0.625, 0.125, 0.3099], ["Ge", 0.875, 0.375, 0.3099], ["Ge", 0.625, 0.625, 0.3099], ["Ge", 0.875, 0.875, 0.3099], ["Ge", 0.0, 0.0, 0.2657], ["Ge", 0.25, 0.25, 0.2657], ["Ge", 0.0, 0.5, 0.2657], ["Ge", 0.25, 0.75, 0.2657], ["Ge", 0.5, 0.0, 0.2657], ["Ge", 0.75, 0.25, 0.2657], ["Ge", 0.5, 0.5, 0.2657], ["Ge", 0.75, 0.75, 0.2657], ["Ge", 0.125, 0.375, 0.2214], ["Ge", 0.375, 0.125, 0.2214], ["Ge", 0.125, 0.875, 0.2214], ["Ge", 0.375, 0.625, 0.2214], ["Ge", 0.625, 0.375, 0.2214], ["Ge", 0.875, 0.125, 0.2214], ["Ge", 0.625, 0.875, 0.2214], ["Ge", 0.875, 0.625, 0.2214], ["Ge", 0.0, 0.25, 0.1771], ["Ge", 0.25, 0.0, 0.1771], ["Ge", 0.0, 0.75, 0.1771], ["Ge", 0.25, 0.5, 0.1771], ["Ge", 0.5, 0.25, 0.1771], ["Ge", 0.75, 0.0, 0.1771], ["Ge", 0.5, 0.75, 0.1771], ["Ge", 0.75, 0.5, 0.1771], ["Ge", 0.125, 0.125, 0.1328], ["Ge", 0.375, 0.375, 0.1328], ["Ge", 0.125, 0.625, 0.1328], ["Ge", 0.375, 0.875, 0.1328], ["Ge", 0.625, 0.125, 0.1328], ["Ge", 0.875, 0.375, 0.1328], ["Ge", 0.625, 0.625, 0.1328], ["Ge", 0.875, 0.875, 0.1328], ["Ge", 0.0026, 0.0006, 0.0884], ["Ge", 0.246, 0.2541, 0.0887], ["Ge", 0.9976, 0.5072, 0.0855], ["Ge", 0.2553, 0.7478, 0.086], ["Ge", 0.4978, 0.003, 0.0839], ["Ge", 0.7534, 0.2495, 0.0864], ["Ge", 0.5093, 0.4951, 0.0883], ["Ge", 0.7436, 0.7593, 0.0869], ["Ge", 0.123, 0.3741, 0.0423], ["Ge", 0.3749, 0.1449, 0.0418], ["Ge", 0.136, 0.8895, 0.0427], ["Ge", 0.3748, 0.605, 0.0444], ["Ge", 0.6426, 0.3828, 0.0398], ["Ge", 0.8795, 0.1239, 0.0434], ["Ge", 0.6194, 0.8743, 0.0361], ["Ge", 0.8805, 0.6513, 0.0419], ["Ge", 0.0163, 0.2322, 0.9958], ["Ge", 0.2378, 0.0384, 0.9962], ["Ge", 0.9875, 0.8043, 0.9956], ["Ge", 0.2581, 0.4679, 0.9909], ["Ge", 0.4875, 0.2857, 0.9966], ["Ge", 0.765, 0.9962, 0.9963], ["Ge", 0.5147, 0.7085, 0.9953], ["Ge", 0.7564, 0.5336, 0.9957], ["O", 0.7327, 0.0689, 0.9504], ["O", 0.7903, 0.3243, 0.7431], ["O", 0.6891, 0.5404, 0.7545], ["O", 0.603, 0.324, 0.8021], ["Ho", 0.79, 0.5486, 0.6886], ["O", 0.137, 0.7128, 0.607], ["Ho", 0.5712, 0.255, 0.5178], ["O", 0.8644, 0.5218, 0.9555], ["O", 0.5164, 0.1287, 0.8662], ["O", 0.9538, 0.2637, 0.9462], ["Ho", 0.0193, 0.8122, 0.7468], ["O", 0.4655, 0.9009, 0.5663], ["O", 0.0088, 0.5081, 0.7781], ["O", 0.0751, 0.2724, 0.528], ["Ho", 0.3614, 0.3197, 0.7216], ["Ho", 0.0973, 0.5634, 0.5533], ["Ho", 0.5782, 0.8214, 0.6224], ["O", 0.8993, 0.6651, 0.6349], ["Ho", 0.375, 0.8841, 0.7627], ["O", 0.5354, 0.0766, 0.486], ["O", 0.8835, 0.9064, 0.975], ["O", 0.6461, 0.4005, 0.9238], ["Ho", 0.5257, 0.1316, 0.7941], ["O", 0.9676, 0.1907, 0.775], ["O", 0.4392, 0.5804, 0.8526], ["Ho", 0.5502, 0.8185, 0.5189], ["O", 0.3651, 0.2119, 0.6605], ["Ho", 0.8412, 0.6037, 0.7944], ["O", 0.4419, 0.7101, 0.9451], ["O", 0.1749, 0.2482, 0.7282], ["O", 0.127, 0.1329, 0.9735], ["O", 0.2698, 0.4481, 0.5481], ["Ho", 0.3494, 0.0399, 0.8799], ["O", 0.1239, 0.2346, 0.6253], ["O", 0.2157, 0.0041, 0.616], ["O", 0.6282, 0.6088, 0.973], ["O", 0.6183, 0.638, 0.4606], ["Ti", 0.2282, 0.3069, 0.5236], ["O", 0.8662, 0.6928, 0.7285], ["O", 0.9482, 0.2512, 0.8649], ["O", 0.4255, 0.8728, 0.4619], ["Ho", 0.1143, 0.558, 0.8318], ["Ho", 0.4788, 0.5876, 0.6869], ["O", 0.1251, 0.4714, 0.6132], ["O", 0.9839, 0.4522, 0.6852], ["Ho", 0.2571, 0.7785, 0.9415], ["O", 0.0769, 0.5414, 0.4851], ["O", 0.9375, 0.7166, 0.5551], ["O", 0.4555, 0.9583, 0.6462], ["O", 0.6988, 0.1746, 0.6581], ["Ho", 0.6255, 0.3307, 0.6241], ["O", 0.2973, 0.9722, 0.9509], ["Ho", 0.2909, 0.3605, 0.6204], ["O", 0.4511, 0.7945, 0.8209], ["O", 0.0134, 0.4814, 0.8835], ["O", 0.7869, 0.4434, 0.6297], ["O", 0.3108, 0.2977, 0.4739], ["Ho", 0.8136, 0.0431, 0.6289], ["Ho", 0.4991, 0.515, 0.9195], ["O", 0.9192, 0.9648, 0.8639], ["O", 0.4582, 0.4724, 0.7577], ["O", 0.6984, 0.3848, 0.5535], ["O", 0.379, 0.6905, 0.5072], ["Ho", 0.2795, 0.8488, 0.6536], ["Ho", 0.1908, 0.132, 0.794], ["Ho", 0.4023, 0.064, 0.5925], ["Ho", 0.0877, 0.1068, 0.5759], ["Ho", 0.4563, 0.5481, 0.5515], ["O", 0.7283, 0.0955, 0.7953], ["O", 0.9028, 0.1877, 0.5852], ["O", 0.9848, 0.0073, 0.5016], ["Ho", 0.1194, 0.3035, 0.8897], ["O", 0.4939, 0.7308, 0.7359], ["O", 0.6939, 0.9362, 0.6718], ["O", 0.6069, 0.6719, 0.563], ["O", 0.5125, 0.1983, 0.9521], ["O", 0.0545, 0.7706, 0.9463], ["Ho", 0.8723, 0.3036, 0.5308], ["O", 0.7428, 0.8205, 0.4869], ["O", 0.9799, 0.7423, 0.8139], ["O", 0.7321, 0.2234, 0.8818], ["O", 0.2761, 0.8599, 0.8766], ["O", 0.1167, 0.945, 0.7884], ["O", 0.191, 0.1315, 0.8637], ["Ho", 0.0124, 0.3525, 0.7428], ["Ho", 0.971, 0.3566, 0.6249], ["Ho", 0.8423, 0.1129, 0.732], ["O", 0.1386, 0.7554, 0.6951], ["O", 0.1494, 0.1263, 0.457], ["O", 0.7949, 0.4624, 0.8381], ["Ho", 0.1682, 0.1124, 0.6777], ["O", 0.8565, 0.9263, 0.7507], ["Ho", 0.3999, 0.3939, 0.8229], ["O", 0.7053, 0.7577, 0.7976], ["O", 0.4067, 0.4156, 0.974], ["O", 0.5086, 0.4413, 0.4949], ["O", 0.7224, 0.9206, 0.5788], ["Ho", 0.8753, 0.109, 0.9073], ["O", 0.412, 0.7132, 0.6408], ["O", 0.2723, 0.9699, 0.7093], ["O", 0.6044, 0.4317, 0.6875], ["O", 0.5406, 0.9794, 0.7465], ["O", 0.4665, 0.4429, 0.6068], ["O", 0.2396, 0.7018, 0.8049], ["O", 0.5405, 0.1958, 0.579], ["Ho", 0.694, 0.8091, 0.7238], ["Ti", 0.9886, 0.769, 0.6071], ["Ho", 0.7816, 0.5667, 0.579], ["O", 0.2017, 0.6526, 0.8883], ["Ho", 0.0586, 0.5717, 0.9383], ["O", 0.2811, 0.196, 0.5587], ["Ho", 0.7932, 0.9239, 0.8148], ["O", 0.9607, 0.0914, 0.6783], ["O", 0.8925, 0.3759, 0.4608], ["O", 0.1762, 0.4104, 0.9463], ["Ho", 0.5467, 0.64, 0.7923], ["Ti", 0.3345, 0.719, 0.8486], ["O", 0.2949, 0.4744, 0.6799], ["O", 0.5417, 0.2351, 0.7299], ["O", 0.455, 0.3507, 0.8853], ["O", 0.3557, 0.0236, 0.809], ["Ho", 0.0836, 0.873, 0.8483], ["Ho", 0.8048, 0.2705, 0.8164], ["O", 0.9678, 0.9311, 0.5955], ["Ho", 0.5464, 0.0774, 0.6875], ["Ti", 0.5753, 0.2483, 0.9017], ["Ho", 0.8592, 0.8914, 0.5351], ["O", 0.9368, 0.4626, 0.5617], ["O", 0.2155, 0.6162, 0.9782], ["O", 0.2091, 0.3937, 0.8358], ["O", 0.6542, 0.6822, 0.6694], ["Ho", 0.8325, 0.4001, 0.9007], ["O", 0.7429, 0.217, 0.4869], ["Ho", 0.1291, 0.5789, 0.6692], ["Ti", 0.629, 0.3777, 0.7469], ["O", 0.3561, 0.2432, 0.7849]]}, "structure_after_r2scan": {"lattice_angstrom": [[11.361, 0.0, 0.0], [0.0, 11.361, 0.0], [0.0, 0.0, 32.074]], "sites_fractional": [["Ge", 0.0265, 0.0241, 0.4541], ["Ge", 0.2381, 0.2261, 0.4355], ["Ge", 0.9857, 0.4801, 0.4445], ["Ge", 0.3108, 0.7499, 0.4567], ["Ge", 0.489, 0.0007, 0.4411], ["Ge", 0.7741, 0.2661, 0.4382], ["Ge", 0.522, 0.5093, 0.4459], ["Ge", 0.7157, 0.7363, 0.4418], ["Ge", 0.1217, 0.3734, 0.3982], ["Ge", 0.3738, 0.1182, 0.3934], ["Ge", 0.1346, 0.8658, 0.4128], ["Ge", 0.3805, 0.6171, 0.4011], ["Ge", 0.6297, 0.3766, 0.3985], ["Ge", 0.8879, 0.1178, 0.4011], ["Ge", 0.6232, 0.8815, 0.3968], ["Ge", 0.8728, 0.6248, 0.4031], ["Ge", 0.9999, 0.248, 0.3538], ["Ge", 0.2416, 0.9884, 0.3557], ["Ge", 0.0042, 0.7523, 0.3594], ["Ge", 0.2496, 0.5001, 0.3553], ["Ge", 0.5018, 0.2514, 0.354], ["Ge", 0.7548, 0.002, 0.3547], ["Ge", 0.4984, 0.7493, 0.3545], ["Ge", 0.7523, 0.5038, 0.3544], ["Ge", 0.125, 0.125, 0.3099], ["Ge", 0.375, 0.375, 0.3099], ["Ge", 0.125, 0.625, 0.3099], ["Ge", 0.375, 0.875, 0.3099], ["Ge", 0.625, 0.125, 0.3099], ["Ge", 0.875, 0.375, 0.3099], ["Ge", 0.625, 0.625, 0.3099], ["Ge", 0.875, 0.875, 0.3099], ["Ge", 0.0, 0.0, 0.2657], ["Ge", 0.25, 0.25, 0.2657], ["Ge", 0.0, 0.5, 0.2657], ["Ge", 0.25, 0.75, 0.2657], ["Ge", 0.5, 0.0, 0.2657], ["Ge", 0.75, 0.25, 0.2657], ["Ge", 0.5, 0.5, 0.2657], ["Ge", 0.75, 0.75, 0.2657], ["Ge", 0.125, 0.375, 0.2214], ["Ge", 0.375, 0.125, 0.2214], ["Ge", 0.125, 0.875, 0.2214], ["Ge", 0.375, 0.625, 0.2214], ["Ge", 0.625, 0.375, 0.2214], ["Ge", 0.875, 0.125, 0.2214], ["Ge", 0.625, 0.875, 0.2214], ["Ge", 0.875, 0.625, 0.2214], ["Ge", 0.0, 0.25, 0.1771], ["Ge", 0.25, 0.0, 0.1771], ["Ge", 0.0, 0.75, 0.1771], ["Ge", 0.25, 0.5, 0.1771], ["Ge", 0.5, 0.25, 0.1771], ["Ge", 0.75, 0.0, 0.1771], ["Ge", 0.5, 0.75, 0.1771], ["Ge", 0.75, 0.5, 0.1771], ["Ge", 0.125, 0.125, 0.1328], ["Ge", 0.375, 0.375, 0.1328], ["Ge", 0.125, 0.625, 0.1328], ["Ge", 0.375, 0.875, 0.1328], ["Ge", 0.625, 0.125, 0.1328], ["Ge", 0.875, 0.375, 0.1328], ["Ge", 0.625, 0.625, 0.1328], ["Ge", 0.875, 0.875, 0.1328], ["Ge", 0.0015, 0.0002, 0.0889], ["Ge", 0.2449, 0.2516, 0.0887], ["Ge", 0.9971, 0.5035, 0.0864], ["Ge", 0.2557, 0.7453, 0.0871], ["Ge", 0.4973, 0.0009, 0.0849], ["Ge", 0.7508, 0.25, 0.087], ["Ge", 0.5065, 0.4973, 0.0883], ["Ge", 0.7418, 0.7579, 0.0873], ["Ge", 0.114, 0.365, 0.0424], ["Ge", 0.3703, 0.1364, 0.0419], ["Ge", 0.1326, 0.8812, 0.0443], ["Ge", 0.3613, 0.5955, 0.045], ["Ge", 0.6339, 0.3791, 0.0398], ["Ge", 0.8719, 0.1186, 0.0445], ["Ge", 0.6101, 0.8673, 0.0368], ["Ge", 0.874, 0.6406, 0.0436], ["Ge", 0.0072, 0.2197, 0.9958], ["Ge", 0.233, 0.0258, 0.997], ["Ge", 0.9801, 0.7919, 0.0002], ["Ge", 0.24, 0.4587, 0.9908], ["Ge", 0.4758, 0.2828, 0.9977], ["Ge", 0.7579, 0.9873, 0.9998], ["Ge", 0.4989, 0.6986, 0.9969], ["Ge", 0.7434, 0.5305, 0.9971], ["O", 0.7266, 0.0566, 0.9534], ["O", 0.7563, 0.3127, 0.7431], ["O", 0.6578, 0.531, 0.7538], ["O", 0.5717, 0.3135, 0.8021], ["Ho", 0.7548, 0.544, 0.688], ["O", 0.1019, 0.7004, 0.6084], ["Ho", 0.5418, 0.2534, 0.5164], ["O", 0.8452, 0.5093, 0.9557], ["O", 0.481, 0.1266, 0.8656], ["O", 0.9456, 0.2438, 0.9454], ["Ho", 0.9827, 0.8085, 0.7451], ["O", 0.4388, 0.8944, 0.5664], ["O", 0.974, 0.4946, 0.779], ["O", 0.0439, 0.2696, 0.5309], ["Ho", 0.329, 0.3128, 0.722], ["Ho", 0.0659, 0.555, 0.5555], ["Ho", 0.5434, 0.8165, 0.6223], ["O", 0.8595, 0.6581, 0.6349], ["Ho", 0.3494, 0.878, 0.76], ["O", 0.5198, 0.0712, 0.4878], ["O", 0.8732, 0.8912, 0.9818], ["O", 0.6187, 0.4017, 0.9202], ["Ho", 0.4959, 0.124, 0.7934], ["O", 0.9302, 0.1843, 0.7753], ["O", 0.4086, 0.5726, 0.8512], ["Ho", 0.5326, 0.8129, 0.5201], ["O", 0.3271, 0.2071, 0.6625], ["Ho", 0.8085, 0.5973, 0.7925], ["O", 0.4224, 0.7013, 0.9475], ["O", 0.1428, 0.2392, 0.73], ["O", 0.1215, 0.1224, 0.9775], ["O", 0.2388, 0.4401, 0.5496], ["Ho", 0.3179, 0.0296, 0.8772], ["O", 0.0876, 0.2292, 0.6277], ["O", 0.1836, 0.0005, 0.6167], ["O", 0.6146, 0.6042, 0.975], ["O", 0.6068, 0.6357, 0.4629], ["Ti", 0.1989, 0.2985, 0.5252], ["O", 0.8319, 0.6863, 0.7282], ["O", 0.9175, 0.2504, 0.8648], ["O", 0.4175, 0.8685, 0.4626], ["Ho", 0.0822, 0.5435, 0.8314], ["Ho", 0.4461, 0.5811, 0.6854], ["O", 0.0936, 0.4621, 0.6147], ["O", 0.9506, 0.4468, 0.6855], ["Ho", 0.2368, 0.7675, 0.9397], ["O", 0.0544, 0.5335, 0.4886], ["O", 0.9055, 0.7118, 0.556], ["O", 0.4207, 0.9554, 0.6453], ["O", 0.6601, 0.1676, 0.6555], ["Ho", 0.591, 0.3265, 0.6221], ["O", 0.2815, 0.9606, 0.9498], ["Ho", 0.2589, 0.3527, 0.6205], ["O", 0.4129, 0.7833, 0.8177], ["O", 0.988, 0.4729, 0.8843], ["O", 0.7519, 0.4375, 0.6304], ["O", 0.3078, 0.2821, 0.4812], ["Ho", 0.7807, 0.0377, 0.6292], ["Ho", 0.4709, 0.5102, 0.9184], ["O", 0.8909, 0.9574, 0.8633], ["O", 0.4268, 0.4635, 0.7589], ["O", 0.6675, 0.3771, 0.5551], ["O", 0.3562, 0.6878, 0.5057], ["Ho", 0.2432, 0.8448, 0.6533], ["Ho", 0.1621, 0.124, 0.7929], ["Ho", 0.3703, 0.0554, 0.5907], ["Ho", 0.0552, 0.1045, 0.5771], ["Ho", 0.4245, 0.5431, 0.5502], ["O", 0.697, 0.0846, 0.7971], ["O", 0.87, 0.1818, 0.5863], ["O", 0.9718, 0.0046, 0.5058], ["Ho", 0.0912, 0.296, 0.8894], ["O", 0.463, 0.7217, 0.7352], ["O", 0.6585, 0.9301, 0.6712], ["O", 0.5731, 0.6648, 0.5645], ["O", 0.5044, 0.1979, 0.953], ["O", 0.04, 0.7571, 0.9503], ["Ho", 0.8431, 0.3003, 0.5321], ["O", 0.7236, 0.8167, 0.4895], ["O", 0.9385, 0.7435, 0.8115], ["O", 0.7039, 0.2181, 0.8821], ["O", 0.2418, 0.8501, 0.8751], ["O", 0.0796, 0.9417, 0.7871], ["O", 0.1628, 0.1261, 0.8626], ["Ho", 0.978, 0.3424, 0.7419], ["Ho", 0.9372, 0.3519, 0.6253], ["Ho", 0.8069, 0.1061, 0.7328], ["O", 0.1004, 0.7501, 0.6937], ["O", 0.1419, 0.1282, 0.4637], ["O", 0.7666, 0.4562, 0.8372], ["Ho", 0.137, 0.1082, 0.6777], ["O", 0.821, 0.9192, 0.7495], ["Ho", 0.372, 0.3841, 0.823], ["O", 0.6717, 0.7487, 0.7969], ["O", 0.3909, 0.4087, 0.9752], ["O", 0.4894, 0.4436, 0.495], ["O", 0.6939, 0.9114, 0.5788], ["Ho", 0.8485, 0.1047, 0.9052], ["O", 0.3781, 0.7123, 0.6426], ["O", 0.2397, 0.9614, 0.709], ["O", 0.5684, 0.4226, 0.6875], ["O", 0.5108, 0.9719, 0.7454], ["O", 0.4326, 0.4415, 0.6072], ["O", 0.1945, 0.6919, 0.8053], ["O", 0.4999, 0.1954, 0.5775], ["Ho", 0.6592, 0.8027, 0.723], ["Ti", 0.9542, 0.7605, 0.6083], ["Ho", 0.7484, 0.5612, 0.5799], ["O", 0.1771, 0.6391, 0.889], ["Ho", 0.0406, 0.5617, 0.9386], ["O", 0.2433, 0.1932, 0.5635], ["Ho", 0.7668, 0.9113, 0.8138], ["O", 0.9247, 0.0877, 0.6797], ["O", 0.8766, 0.3718, 0.463], ["O", 0.1557, 0.4011, 0.9463], ["Ho", 0.5141, 0.631, 0.7911], ["Ti", 0.2981, 0.7083, 0.8464], ["O", 0.2627, 0.4673, 0.6809], ["O", 0.5082, 0.225, 0.7302], ["O", 0.4215, 0.3479, 0.8866], ["O", 0.3244, 0.0139, 0.8077], ["Ho", 0.0516, 0.8653, 0.8452], ["Ho", 0.7726, 0.2629, 0.8157], ["O", 0.9367, 0.924, 0.5983], ["Ho", 0.5142, 0.0713, 0.6862], ["Ti", 0.5466, 0.2464, 0.9004], ["Ho", 0.8368, 0.8889, 0.5368], ["O", 0.904, 0.4582, 0.5641], ["O", 0.1996, 0.606, 0.9777], ["O", 0.181, 0.3867, 0.8358], ["O", 0.6194, 0.6751, 0.6697], ["Ho", 0.8058, 0.3959, 0.8987], ["O", 0.7176, 0.2202, 0.4871], ["Ho", 0.0985, 0.5705, 0.6696], ["Ti", 0.5963, 0.3689, 0.7459], ["O", 0.3263, 0.2343, 0.7852]]}, "definitions": "The barrier for holes is the channel's valence edge less the insulator's, and that for electrons is the insulator's conduction edge less the channel's. By our own rule, the glass's valence edge passes over one filled level for every 20 anions, which in oxides usually puts it 0.2 to 0.7 eV under the highest, and with nitrogen can put it further. Its conduction edge passes over up to as many empty levels that are spread over fewer than ten atoms.", "run_times": ["r²SCAN and HSE06 on the channel's crystal in our DFT code (8 atoms): 44 s on 16 vCPUs (Intel Xeon).", "melt, quench and vibrations of the glass with PET-MAD, 6 runs (102 atoms): 1,034 to 1,215 s each on 4 vCPUs (Intel Xeon).", "r²SCAN relaxation of the glass in our DFT code, 6 runs (102 atoms): 118 to 416 s each on 16 vCPUs (AMD EPYC, Intel Xeon).", "levels of the glass in our DFT code, once with HSE06 and twice with dielectric-dependent PBE0, 6 runs (102 atoms): 356 to 651 s each on 16 vCPUs (AMD EPYC, Intel Xeon).", "melt and quench of the insulator on the channel with PET-MAD, 10 runs (224 atoms): 437 to 1,447 s each on 16 vCPUs (AMD EPYC, Intel Xeon).", "r²SCAN relaxation of the stack in our DFT code, 10 runs (224 atoms): 408 to 988 s each on 16 vCPUs (AMD EPYC, Intel Xeon)."]}